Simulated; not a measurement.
{"material": "Pt₃Sn(111) on GeO₂(101) (rutile structure)", "family": "metal films on oxides and halides", "design": {"metal": "Pt3Sn(111)", "substrate": "r-GeO2(101)"}, "interface": "Pt₃Sn(111) on GeO₂(101) (rutile structure)", "metal_structure": "L1₂", "model": "A clean film on a clean face, at 0 K. It is strained to a common cell with at least six of its atoms to a layer, and never to a smaller one or a multiple of that, even where the two lattices match, so it usually meets the face at many different sites. The work of adhesion is the work to part them, or twice the metal's surface energy if that is less. The contact angle follows from it by the Young–Dupré equation.", "method": "r²SCAN+rVV10 with PAW at 450 eV, in the DFT code. The learned potential PET-MAD searched for the face's reconstruction and the film's placing, and DFT relaxed the lowest that it found, with the ceramic's lower half held and the film's outer layers rigid. There is no dipole correction. Each material's crystal and surface energy, and an insulator's band edges, were calculated once beforehand, and aren't among this design's timed runs.", "check_against_measurements": {"summary": "The work of adhesion was compared with published wetting, mostly read at second hand (Harding 1970, Ogino 1973, Li 1992, Gladkikh 2015, and others). Nearly all is of liquid drops, whose works were divided by 0.78, the median ratio of the liquids' measured tensions to the calculated surface energies. On 46 pairs, changes were 0.73 J/m² off, against 0.84 for predicting none, but changes of substrate alone were no better than predicting none, and Fe, Co and Ni on silica came out about 1 J/m² too low. So the least change is supported only for a change of metal. A single contact angle, fitted to all pairs, does better, at 0.60. Pairs that reacted in the laboratory were left out, though some are allowed here, such as Ti on MgO. The angle was not scored, and the height and the barrier are unchecked. Three pairs that were found later, on Y₂O₃ and BaTiO₃, were missed by 0.4 to 0.6 J/m², and leave those figures nearly as they are. Only 16 of the listed crystals were compared, so the rest are unchecked, as are films of Sb, Bi and compounds.", "properties": {"work of adhesion": {"bar": "missed, with an error in a change of 0.73 J/m² where at most 0.45 was allowed, and 73% of signs right where 80% were needed", "least_change_taken_as_resolved": "0.8 J/m²"}}, "failed": {"a work of adhesion's change between two substrates": "an error in a change of 0.68 J/m², against a bar of 0.45 and 0.60 for predicting no change"}}, "known_limit": "The work to part is the strained film's, while the metal's surface energy is the unstrained one. The contact angle, the cap on the work of adhesion and any interface energy therefore mix the two, and may be biased where the strain changes the film's area by over 5%, as it does in this cell. The size of that bias wasn't calculated.", "warnings": ["A barrier below about 1 eV may be no barrier at all, since r²SCAN's Fermi level stops near its own conduction edge, which lies up to 0.8 eV below HSE06's.", "The film is perfectly ordered, and none of its elements is let gather at a face. Its contact angle is only formal."], "work_of_adhesion_J_per_m2": 1.47, "work_to_part_J_per_m2": 1.47, "work_to_part_before_sides_relax_J_per_m2": 2.59, "work_to_part_by_PET_MAD_J_per_m2": 0.82, "given_back_as_sides_relax_J_per_m2": {"film": 0.13, "ceramic": 0.99}, "contact_angle_degrees": 98, "metal_surface_energy_J_per_m2": 1.71, "ceramic_surface_energy_mean_of_both_faces_J_per_m2": 2.03, "first_layer_above_highest_ceramic_atom_angstrom": 1.93, "first_layer_to_nearest_ceramic_atom": {"Pt–O": {"least_angstrom": 2.1, "mean_angstrom": 2.43, "film_atoms": 9, "film_atoms_near_the_least": 6, "near_means_within_angstrom": 0.35}, "Pt–Ge": {"least_angstrom": 2.51, "mean_angstrom": 3.03, "film_atoms": 9, "film_atoms_near_the_least": 3, "near_means_within_angstrom": 0.35}, "Sn–O": {"least_angstrom": 2.08, "mean_angstrom": 2.4, "film_atoms": 3, "film_atoms_near_the_least": 2, "near_means_within_angstrom": 0.35}, "Sn–Ge": {"least_angstrom": 2.8, "mean_angstrom": 3.14, "film_atoms": 3, "film_atoms_near_the_least": 1, "near_means_within_angstrom": 0.35}}, "in_the_top_angstrom_of_a_cell_of_the_bare_face": "2 O and 2 Ge", "area_angstrom2": 92.4, "film_principal_strains": [0.0692, 0.0341], "angle_as_laid_between_film_shortest_in_plane_bond_and_face_shortest_repeat_degrees": 0.0, "k_mesh": [3, 3, 1], "electron_barrier_with_HSE06_edges_eV": 0.98, "ceramic_HSE06_gap_on_its_mesh_eV": 3.82, "barrier_range_over_the_middle_atoms_eV": 0.5, "barrier_definition": "The bulk's HSE06 conduction edge, lined up on the electrostatic potential at the slab's middle atoms, less the slab's r²SCAN+rVV10 Fermi level. The range is the span of those atoms' line-ups. That span is between single sites of a thin, relaxed slab, and isn't the mean's error. In 173 test designs the innermost atoms alone moved the mean by at most about 0.25 eV.", "bulk_HSE06_and_r2SCAN_edges_seconds_on_16_CPUs": 10, "crystals": ["Pt₃Sn is indexed in Pm-3m, with a = 4.010 Å, as DFT relaxed it. It started from the Crystallography Open Database's entry 1523555, which PET-MAD relaxed first."], "structure_relaxed_by_PET_MAD": {"cell_angstrom": [[-5.251, 8.795, 0.0], [-5.251, -8.795, 0.0], [0.0, 0.0, 28.571]], "elements": ["O", "O", "O", "O", "O", "O", "O", "O", "Ge", "Ge", "Ge", "Ge", "Ge", "Ge", "Ge", "Ge", "O", "O", "O", "O", "O", "O", "O", "O", "O", "O", "O", "O", "O", "O", "O", "O", "Ge", "Ge", "Ge", "Ge", "Ge", "Ge", "Ge", "Ge", "O", "O", "O", "O", "O", "O", "O", "O", "O", "O", "O", "O", "O", "O", "O", "O", "Ge", "Ge", "Ge", "Ge", "Ge", "Ge", "Ge", "Ge", "O", "O", "O", "O", "O", "O", "O", "O", "O", "O", "O", "O", "O", "O", "O", "O", "Ge", "Ge", "Ge", "Ge", "Ge", "Ge", "Ge", "Ge", "O", "O", "O", "O", "O", "O", "O", "O", "Pt", "Pt", "Pt", "Pt", "Pt", "Pt", "Pt", "Pt", "Pt", "Sn", "Sn", "Sn", "Pt", "Pt", "Pt", "Pt", "Pt", "Pt", "Pt", "Pt", "Pt", "Sn", "Sn", "Sn", "Pt", "Pt", "Pt", "Pt", "Pt", "Pt", "Pt", "Pt", "Pt", "Sn", "Sn", "Sn", "Pt", "Pt", "Pt", "Pt", "Pt", "Pt", "Pt", "Pt", "Pt", "Sn", "Sn", "Sn"], "positions_angstrom": [[-4.482, 7.342, 5.5], [-4.482, 2.945, 5.5], [-4.482, -5.85, 5.5], [-4.482, -1.453, 5.5], [-7.107, -0.744, 5.5], [-7.107, -5.141, 5.5], [-7.107, 3.654, 5.5], [-1.856, -0.744, 5.5], [-5.96, -1.858, 6.359], [-5.96, -6.256, 6.359], [-5.96, 2.539, 6.359], [-5.96, 6.937, 6.359], [-3.334, 4.059, 6.359], [-3.334, -0.338, 6.359], [-8.584, -0.338, 6.359], [-3.334, -4.736, 6.359], [-7.234, -2.987, 7.022], [-1.984, 1.41, 7.022], [-7.234, 1.41, 7.022], [-1.984, -2.987, 7.022], [-4.609, 5.189, 7.022], [-4.609, 0.791, 7.022], [-9.86, 0.791, 7.022], [-4.609, -3.606, 7.022], [-5.839, -1.297, 8.082], [-5.839, -5.695, 8.082], [-5.839, 3.101, 8.082], [-5.839, 7.498, 8.082], [-8.464, -0.901, 8.081], [-3.214, 3.497, 8.081], [-3.214, -5.298, 8.081], [-3.214, -0.901, 8.081], [-7.322, -2.256, 8.756], [-2.072, 2.142, 8.756], [-7.322, 2.142, 8.756], [-2.072, -2.256, 8.756], [-4.697, 4.455, 8.756], [-4.697, 0.057, 8.756], [-9.948, 0.057, 8.756], [-4.697, -4.34, 8.756], [-3.576, 5.742, 9.501], [-3.576, 1.344, 9.501], [-8.826, 1.344, 9.501], [-3.576, -3.053, 9.501], [-6.201, -3.543, 9.501], [-0.95, 0.854, 9.501], [-6.201, 0.854, 9.501], [-6.201, 5.252, 9.501], [-7.358, -1.37, 10.446], [-2.158, 3.041, 10.462], [-7.398, 3.045, 10.455], [-2.119, -1.372, 10.439], [-4.74, 7.959, 10.433], [-4.78, 3.559, 10.463], [-4.779, -5.238, 10.461], [-4.735, -0.825, 10.448], [-8.843, -2.202, 11.161], [-3.686, 2.25, 11.205], [-8.913, 2.258, 11.189], [-3.612, -2.205, 11.158], [-6.312, -4.445, 11.194], [-0.993, -0.016, 11.128], [-6.225, 0.01, 11.167], [-6.304, 4.359, 11.193], [-7.764, -3.565, 11.994], [-2.525, 0.866, 11.827], [-7.777, 0.866, 11.827], [-2.529, -3.566, 11.962], [-5.15, 5.747, 11.815], [-5.146, 1.374, 11.988], [-5.145, -7.45, 11.922], [-5.162, -3.057, 11.818], [-6.343, -0.828, 12.836], [-6.285, -5.231, 12.95], [-6.299, 3.599, 12.95], [-1.089, -0.816, 12.809], [-8.979, -1.335, 12.825], [-3.667, 3.012, 12.968], [-3.677, -5.803, 12.96], [-3.716, -1.369, 12.837], [-5.309, 6.544, 13.413], [-5.244, 2.218, 13.758], [-5.258, -6.705, 13.63], [-5.311, -2.287, 13.428], [-7.829, -4.391, 13.779], [-2.657, 0.077, 13.43], [-7.936, 0.095, 13.443], [-7.841, 4.457, 13.751], [-6.764, -2.742, 14.368], [-1.516, 1.198, 14.351], [-6.802, 1.229, 14.327], [-6.756, 6.057, 14.331], [-4.179, 5.419, 14.319], [-4.101, 0.556, 14.383], [-9.381, 0.632, 14.383], [-4.211, -3.466, 14.311], [-6.952, 1.043, 16.422], [-12.05, -1.865, 16.432], [-12.678, 3.79, 16.204], [-9.335, -0.52, 16.28], [-9.387, 5.886, 16.36], [-15.261, 2.815, 16.2], [-12.158, 6.707, 16.42], [-7.374, 3.981, 16.208], [-12.409, 1.056, 16.466], [-9.852, 2.881, 16.297], [-9.716, 8.578, 16.359], [-9.618, -3.262, 16.403], [-8.804, 4.085, 18.584], [-14.105, 1.068, 18.55], [-8.754, -1.809, 18.569], [-11.452, 2.69, 18.522], [-11.473, 8.381, 18.601], [-11.397, -3.502, 18.545], [-8.885, 1.222, 18.456], [-8.681, 6.983, 18.623], [-14.073, 3.948, 18.597], [-11.299, 5.451, 18.532], [-6.186, 2.525, 18.544], [-11.257, -0.353, 18.461], [-10.51, 1.102, 20.756], [-10.51, 6.965, 20.756], [-10.51, -4.762, 20.756], [-7.885, 2.568, 20.756], [-13.135, -0.364, 20.756], [-13.135, 5.499, 20.756], [-10.51, 4.034, 20.756], [-10.51, 9.897, 20.756], [-10.51, -1.83, 20.756], [-7.885, -0.364, 20.756], [-7.885, 5.5, 20.756], [-13.135, 2.568, 20.756], [-7.01, 1.102, 23.071], [-12.26, -1.83, 23.071], [-12.26, 4.034, 23.071], [-9.635, -0.364, 23.071], [-9.635, 5.499, 23.071], [-14.886, 2.568, 23.071], [-12.26, 6.965, 23.071], [-7.01, 4.034, 23.071], [-12.26, 1.102, 23.071], [-9.635, 2.568, 23.071], [-9.635, 8.431, 23.071], [-9.635, -3.296, 23.071]]}, "structure_relaxed_by_DFT": {"cell_angstrom": [[-5.251, 8.795, 0.0], [-5.251, -8.795, 0.0], [0.0, 0.0, 28.571]], "elements": ["O", "O", "O", "O", "O", "O", "O", "O", "Ge", "Ge", "Ge", "Ge", "Ge", "Ge", "Ge", "Ge", "O", "O", "O", "O", "O", "O", "O", "O", "O", "O", "O", "O", "O", "O", "O", "O", "Ge", "Ge", "Ge", "Ge", "Ge", "Ge", "Ge", "Ge", "O", "O", "O", "O", "O", "O", "O", "O", "O", "O", "O", "O", "O", "O", "O", "O", "Ge", "Ge", "Ge", "Ge", "Ge", "Ge", "Ge", "Ge", "O", "O", "O", "O", "O", "O", "O", "O", "O", "O", "O", "O", "O", "O", "O", "O", "Ge", "Ge", "Ge", "Ge", "Ge", "Ge", "Ge", "Ge", "O", "O", "O", "O", "O", "O", "O", "O", "Pt", "Pt", "Pt", "Pt", "Pt", "Pt", "Pt", "Pt", "Pt", "Sn", "Sn", "Sn", "Pt", "Pt", "Pt", "Pt", "Pt", "Pt", "Pt", "Pt", "Pt", "Sn", "Sn", "Sn", "Pt", "Pt", "Pt", "Pt", "Pt", "Pt", "Pt", "Pt", "Pt", "Sn", "Sn", "Sn", "Pt", "Pt", "Pt", "Pt", "Pt", "Pt", "Pt", "Pt", "Pt", "Sn", "Sn", "Sn"], "positions_angstrom": [[-4.482, 7.342, 5.5], [-4.482, 2.945, 5.5], [-4.482, -5.85, 5.5], [-4.482, -1.453, 5.5], [-7.107, -0.744, 5.5], [-7.107, -5.141, 5.5], [-7.107, 3.654, 5.5], [-1.856, -0.744, 5.5], [-5.96, -1.858, 6.359], [-5.96, -6.256, 6.359], [-5.96, 2.539, 6.359], [-5.96, 6.937, 6.359], [-3.334, 4.059, 6.359], [-3.334, -0.338, 6.359], [-8.584, -0.338, 6.359], [-3.334, -4.736, 6.359], [-7.234, -2.987, 7.022], [-1.984, 1.41, 7.022], [-7.234, 1.41, 7.022], [-1.984, -2.987, 7.022], [-4.609, 5.189, 7.022], [-4.609, 0.791, 7.022], [-9.86, 0.791, 7.022], [-4.609, -3.606, 7.022], [-5.839, -1.297, 8.082], [-5.839, -5.695, 8.082], [-5.839, 3.101, 8.082], [-5.839, 7.498, 8.082], [-8.464, -0.901, 8.081], [-3.214, 3.497, 8.081], [-3.214, -5.298, 8.081], [-3.214, -0.901, 8.081], [-7.322, -2.256, 8.756], [-2.072, 2.142, 8.756], [-7.322, 2.142, 8.756], [-2.072, -2.256, 8.756], [-4.697, 4.455, 8.756], [-4.697, 0.057, 8.756], [-9.948, 0.057, 8.756], [-4.697, -4.34, 8.756], [-3.576, 5.742, 9.501], [-3.576, 1.344, 9.501], [-8.826, 1.344, 9.501], [-3.576, -3.053, 9.501], [-6.201, -3.543, 9.501], [-0.95, 0.854, 9.501], [-6.201, 0.854, 9.501], [-6.201, 5.252, 9.501], [-7.36, -1.363, 10.433], [-2.158, 3.04, 10.445], [-7.396, 3.046, 10.44], [-2.121, -1.364, 10.427], [-4.741, 7.956, 10.421], [-4.778, 3.555, 10.448], [-4.779, -5.246, 10.442], [-4.736, -0.833, 10.438], [-8.838, -2.205, 11.165], [-3.685, 2.246, 11.21], [-8.908, 2.257, 11.196], [-3.602, -2.213, 11.167], [-6.309, -4.451, 11.194], [-0.986, -0.008, 11.137], [-6.216, 0.014, 11.175], [-6.3, 4.354, 11.201], [-7.77, -3.566, 11.968], [-2.53, 0.864, 11.823], [-7.776, 0.863, 11.823], [-2.526, -3.567, 11.95], [-5.155, 5.747, 11.801], [-5.153, 1.373, 11.968], [-5.145, -7.449, 11.921], [-5.165, -3.063, 11.805], [-6.347, -0.842, 12.833], [-6.302, -5.239, 12.916], [-6.302, 3.593, 12.936], [-1.094, -0.823, 12.798], [-8.981, -1.336, 12.814], [-3.676, 3.013, 12.947], [-3.675, -5.792, 12.93], [-3.721, -1.377, 12.835], [-5.318, 6.547, 13.397], [-5.245, 2.219, 13.775], [-5.257, -6.683, 13.637], [-5.318, -2.3, 13.418], [-7.842, -4.402, 13.764], [-2.661, 0.064, 13.427], [-7.932, 0.081, 13.439], [-7.832, 4.445, 13.765], [-6.771, -2.778, 14.348], [-1.529, 1.183, 14.332], [-6.798, 1.218, 14.309], [-6.76, 6.047, 14.311], [-4.198, 5.396, 14.264], [-4.129, 0.566, 14.337], [-9.372, 0.623, 14.373], [-4.222, -3.486, 14.265], [-6.922, 1.014, 16.394], [-12.108, -1.824, 16.426], [-12.697, 3.793, 16.165], [-9.335, -0.514, 16.25], [-9.438, 5.775, 16.349], [-15.264, 2.798, 16.206], [-12.15, 6.756, 16.391], [-7.38, 3.962, 16.187], [-12.394, 1.066, 16.437], [-9.87, 2.895, 16.244], [-9.661, 8.542, 16.298], [-9.605, -3.246, 16.334], [-8.788, 4.118, 18.575], [-14.139, 1.066, 18.494], [-8.774, -1.792, 18.534], [-11.461, 2.682, 18.482], [-11.483, 8.37, 18.562], [-11.341, -3.53, 18.438], [-8.901, 1.282, 18.382], [-8.704, 7.0, 18.564], [-14.05, 3.947, 18.566], [-11.34, 5.44, 18.491], [-6.218, 2.513, 18.518], [-11.278, -0.34, 18.445], [-10.51, 1.107, 20.69], [-10.51, 6.97, 20.69], [-10.51, -4.757, 20.69], [-7.884, 2.573, 20.69], [-13.135, -0.359, 20.69], [-13.135, 5.504, 20.69], [-10.51, 4.039, 20.69], [-10.51, 9.902, 20.69], [-10.51, -1.825, 20.69], [-7.884, -0.359, 20.69], [-7.884, 5.505, 20.69], [-13.135, 2.573, 20.69], [-7.01, 1.107, 23.005], [-12.26, -1.825, 23.005], [-12.26, 4.039, 23.005], [-9.635, -0.359, 23.005], [-9.635, 5.504, 23.005], [-14.885, 2.573, 23.005], [-12.26, 6.97, 23.005], [-7.01, 4.039, 23.005], [-12.26, 1.107, 23.005], [-9.635, 2.573, 23.005], [-9.635, 8.436, 23.005], [-9.635, -3.291, 23.005]]}, "run_times": ["search of a film's placings with PET-MAD (144 atoms): 139 s on 16 vCPUs (AMD EPYC).", "r²SCAN+rVV10 relaxation of a slab, 5 runs (48 to 144 atoms): 46 to 997 s each on 16 vCPUs (AMD EPYC, Intel Xeon).", "r²SCAN+rVV10 levels of a slab (144 atoms): 109 s on 16 vCPUs (AMD EPYC)."]}